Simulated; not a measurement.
{"material": "amorphous SiO₂/largely crystalline HfO₂ with an oxide layer of 75% Sn and 25% Sr", "family": "dipole layers between amorphous silica and largely crystalline hafnia", "design": {"dopant": "Sr", "codopant": "Sn", "share": 75}, "added_cations_1e14_per_cm2": {"Sn": 5.44, "Sr": 1.81}, "method": "Learned potentials made this structure. NEP89 quenched the two films, and PET-MAD relaxed them, and then, with every mass set to 25 u, melted the middle of the stack at 5000 K, held it at 3200 K for 4.5 ps, cooled it to 1400 K in 9 ps and then to 100 K, and relaxed it. r²SCAN at 500 eV (PAW, Γ point, dipole correction) then relaxed it for up to 12 steps, towards 0.12 eV/Å. Atoms tagged 0 stayed where the potentials put them, and those tagged 2 moved as one body. The undoped stacks' and crystalline oxides' values were calculated beforehand in the DFT code, with the same PAW files. A threshold shift is the vacuum step of a blank, which is the same stack with a layer of HfO₂, less this stack's.", "check_against_measurements": "This method missed its check: for six elements, differences between mean shifts were 0.32 V off, where 0.25 was allowed and predicting no change gives 0.44. That supports a large change's direction, and not its size. The other quantities are unchecked. No measured shift was compared for Sn. Measured with Sr alone, in other stacks: the most negative of five caps of unknown dose (Kirsch et al., Applied Physics Letters, 2008), whose shifts were 0.25 to 0.6 V in size (Sivasubramani et al., VLSI Symposium 2007).", "limits": "There is no silicon channel, gate metal or fixed charge, and the layer was put at the interface by hand. The potentials have no explicit long-range electrostatics. PET-MAD's energies favour large dipoles more than r²SCAN's do, so it probably exaggerates differences between layers. The slab's free faces can set its gap. The melt's height is fixed by an assumed volume for each oxide, which the added thickness mostly repeats.", "note": "This is one small glass. Its step scatters from glass to glass by 0.6 to 1.2 V, depending on the layer, so only the mean of many is a prediction. A state's shares are as the DFT code divides it among the atoms, and another division would give other shares.", "zero_of_the_shifts": "The blank only adds HfO₂ to HfO₂, which should shift nothing, yet its vacuum step lies 0.26 ± 0.05 V from that of the stack with no layer, for an unknown cause. So the zero of these shifts is unsure by about that much, and those from the blank were mostly more negative than the measured ones.", "threshold_shift_of_all_cells_V": {"mean": -0.288, "standard_error": 0.073, "cells": 123, "mean_from_the_stack_with_no_layer": -0.022}, "r2SCAN": {"vacuum_step_hafnia_less_silica_eV": -0.671, "slab_gap_eV": 2.963, "highest_filled_state_shares": {"O": 0.95, "Si": 0.01, "Hf": 0.03, "Sn": 0.01, "Sr": 0.0}, "lowest_empty_state_shares": {"O": 0.59, "Si": 0.03, "Hf": 0.05, "Sn": 0.32, "Sr": 0.01}, "threshold_shift_V": -0.5, "largest_force_left_eV_per_angstrom": 0.107, "dopants": {"Sn": {"effective_coordination_number": 5.25, "oxygen_bond_angstrom": 2.049, "share_of_its_oxygens_on_Si": 0.21, "share_of_its_oxygens_on_Hf": 0.62}, "Sr": {"effective_coordination_number": 5.95, "oxygen_bond_angstrom": 2.594, "share_of_its_oxygens_on_Si": 0.15, "share_of_its_oxygens_on_Hf": 0.62}}, "Si_O_Si_bridges": 46, "oxygens_on_one_Si": 4, "O_O_bonds": 0}, "structure_from_the_learned_potentials": {"cell_angstrom": [10.5, 10.5, 29.0], "elements": "O O O O O Si Si O O O O O O O Si O O Si O O O Si Si Si Si O O Si O O O Si O Si O O O O O O O Si O O O Si O Si O O Si Si O O Si O Si O O Si Si O O O Si O Si O O Si O Si Hf Hf Hf Hf Hf O O O O Hf O O Hf O Hf Hf Hf O O O O Hf O Hf O O O O O O O O O O O O O O O Hf Hf O Hf O Hf O O O Hf O Hf O O O O Hf O Hf O Hf Hf Hf O O O O O O O O O Hf O Sn Sr O O O O O O O Sn Sn O O O Sn Sn O O O Sn Sr", "tags": "1110111100111110000111101000101100000110110110000100000100101100011000012121212121222121221112221112222122112112122122121111221111112122122122111111111111111111111111", "positions_angstrom": [[2.895, 8.503, 12.613], [2.346, 7.452, 10.245], [2.132, 4.56, 9.966], [6.349, 4.383, 5.684], [6.849, 8.989, 9.265], [3.121, 7.189, 11.654], [1.887, 4.434, 11.564], [6.393, 7.116, 15.378], [3.03, 7.819, 6.037], [0.044, 4.913, 8.415], [0.075, 0.464, 9.662], [8.011, 3.594, 11.935], [8.063, 0.667, 9.888], [5.819, 4.902, 11.366], [2.389, 9.982, 12.057], [4.617, 9.996, 6.205], [5.6, 1.878, 5.691], [1.66, 4.864, 8.471], [2.139, 3.711, 7.439], [2.422, 5.831, 12.246], [4.703, 7.151, 11.363], [6.493, 3.454, 11.391], [2.458, 8.791, 9.338], [7.954, 4.515, 5.949], [6.128, 6.444, 11.016], [3.749, 8.804, 8.386], [10.024, 2.492, 7.37], [2.183, 3.877, 5.818], [6.515, 2.908, 9.856], [4.959, 3.397, 7.764], [0.899, 10.083, 12.659], [9.516, 3.286, 12.473], [3.728, 3.622, 5.388], [8.817, 10.15, 6.085], [9.662, 0.844, 5.353], [1.021, 2.878, 5.223], [1.15, 9.013, 8.383], [5.44, 2.492, 12.223], [6.46, 6.547, 9.395], [2.187, 6.271, 7.876], [0.298, 4.144, 11.879], [3.936, 2.093, 11.673], [5.723, 0.973, 8.163], [9.307, 8.723, 9.926], [2.505, 9.973, 10.433], [6.803, 7.678, 8.236], [1.872, 5.429, 5.409], [10.202, 9.527, 8.867], [5.679, 7.827, 7.067], [5.087, 10.008, 15.734], [5.149, 3.364, 6.136], [10.038, 2.383, 5.742], [9.385, 9.998, 7.586], [8.171, 4.303, 7.564], [5.798, 0.552, 6.581], [4.091, 2.03, 10.032], [9.48, 3.697, 8.312], [8.848, 3.365, 5.202], [9.666, 1.666, 11.892], [4.233, 8.568, 6.872], [7.933, 9.585, 10.32], [9.371, 2.968, 9.737], [7.244, 10.468, 6.202], [8.555, 5.945, 5.432], [9.135, 7.288, 6.152], [2.817, 3.212, 12.065], [5.297, 2.325, 8.958], [8.223, 7.359, 7.51], [0.26, 7.228, 6.329], [1.817, 6.752, 6.365], [8.934, 8.699, 5.35], [9.432, 1.436, 10.227], [0.885, 1.276, 23.361], [7.587, 6.562, 18.535], [3.479, 3.027, 22.276], [5.044, 8.353, 19.749], [8.727, 6.527, 22.253], [3.868, 3.025, 20.184], [2.363, 4.775, 21.981], [6.336, 8.32, 17.969], [7.608, 4.778, 21.968], [2.907, 4.383, 16.159], [4.85, 3.031, 23.75], [7.292, 10.021, 23.786], [6.144, 1.275, 23.372], [6.522, 1.05, 17.988], [3.48, 6.528, 22.274], [7.861, 2.8, 18.014], [8.725, 10.026, 22.252], [2.036, 3.024, 23.797], [3.283, 4.826, 18.142], [0.95, 9.974, 19.856], [9.881, 0.461, 14.974], [6.144, 4.776, 23.37], [10.094, 3.026, 23.728], [0.889, 4.774, 23.363], [9.002, 0.873, 17.98], [1.109, 6.594, 19.655], [3.284, 6.963, 16.258], [4.889, 1.283, 21.791], [4.89, 8.277, 21.789], [7.293, 6.527, 23.784], [2.035, 6.527, 23.79], [9.721, 6.309, 14.876], [7.609, 8.276, 21.965], [10.136, 1.28, 21.772], [5.822, 5.559, 17.681], [1.104, 1.656, 18.369], [10.137, 8.28, 21.773], [8.921, 9.948, 20.131], [9.629, 3.012, 16.8], [6.146, 8.274, 23.368], [10.364, 8.15, 19.609], [7.292, 3.028, 23.786], [0.888, 8.278, 23.361], [3.729, 6.641, 19.987], [3.478, 10.03, 22.273], [4.848, 10.03, 23.745], [6.549, 2.958, 16.326], [2.034, 10.027, 23.794], [2.335, 10.213, 18.38], [8.948, 6.61, 20.079], [5.1, 1.4, 19.717], [3.706, 2.594, 16.083], [10.095, 6.528, 23.727], [4.849, 6.528, 23.749], [4.377, 4.892, 14.954], [6.124, 4.896, 15.737], [9.026, 8.581, 14.099], [4.884, 4.817, 19.526], [6.224, 6.548, 19.982], [10.181, 1.084, 19.661], [8.726, 3.027, 22.253], [5.112, 1.354, 16.457], [2.361, 1.279, 21.978], [10.137, 4.775, 21.775], [1.21, 8.41, 17.919], [2.364, 8.28, 21.98], [4.887, 4.781, 21.79], [3.696, 10.072, 20.18], [10.093, 10.032, 23.727], [7.608, 1.276, 21.975], [8.998, 2.775, 19.889], [7.669, 9.889, 18.531], [6.237, 3.208, 19.3], [10.141, 4.528, 15.561], [0.098, 4.556, 19.255], [7.442, 5.039, 14.307], [1.087, 5.465, 16.83], [7.3, 7.017, 11.985], [8.358, 4.843, 17.856], [1.733, 0.022, 16.428], [6.266, 10.026, 19.975], [7.946, 9.75, 11.935], [9.477, 10.283, 13.16], [7.941, 6.916, 13.917], [8.892, 8.231, 18.089], [3.411, 0.722, 12.399], [3.787, 8.602, 18.117], [4.949, 8.143, 16.357], [0.498, 1.563, 16.254], [1.311, 3.276, 15.422], [3.991, 0.985, 18.097], [9.571, 3.295, 14.042], [2.46, 6.777, 18.176], [0.565, 8.358, 15.562]]}, "structure_after_r2SCAN": {"cell_angstrom": [10.5, 10.5, 29.0], "elements": "O O O O O Si Si O O O O O O O Si O O Si O O O Si Si Si Si O O Si O O O Si O Si O O O O O O O Si O O O Si O Si O O Si Si O O Si O Si O O Si Si O O O Si O Si O O Si O Si Hf Hf Hf Hf Hf O O O O Hf O O Hf O Hf Hf Hf O O O O Hf O Hf O O O O O O O O O O O O O O O Hf Hf O Hf O Hf O O O Hf O Hf O O O O Hf O Hf O Hf Hf Hf O O O O O O O O O Hf O Sn Sr O O O O O O O Sn Sn O O O Sn Sn O O O Sn Sr", "tags": "1110111100111110000111101000101100000110110110000100000100101100011000012121212121222121221112221112222122112112122122121111221111112122122122111111111111111111111111", "positions_angstrom": [[2.905, 8.456, 12.612], [2.341, 7.438, 10.238], [2.134, 4.555, 9.963], [6.349, 4.383, 5.684], [6.844, 8.969, 9.267], [3.134, 7.147, 11.628], [1.875, 4.403, 11.556], [6.591, 6.966, 14.999], [3.03, 7.819, 6.037], [0.044, 4.913, 8.415], [0.105, 0.464, 9.627], [8.037, 3.463, 11.796], [8.088, 0.643, 9.842], [5.861, 4.886, 11.307], [2.435, 9.964, 12.049], [4.617, 9.996, 6.205], [5.6, 1.878, 5.691], [1.66, 4.864, 8.471], [2.139, 3.711, 7.439], [2.398, 5.812, 12.242], [4.708, 7.109, 11.331], [6.506, 3.426, 11.341], [2.456, 8.779, 9.331], [7.954, 4.515, 5.949], [6.134, 6.421, 10.921], [3.749, 8.804, 8.386], [10.024, 2.492, 7.37], [2.183, 3.877, 5.818], [6.509, 2.883, 9.812], [4.959, 3.397, 7.764], [0.952, 10.043, 12.656], [9.508, 3.22, 12.423], [3.728, 3.622, 5.388], [8.817, 10.15, 6.085], [9.662, 0.844, 5.353], [1.021, 2.878, 5.223], [1.15, 9.013, 8.383], [5.456, 2.471, 12.187], [6.394, 6.504, 9.299], [2.187, 6.271, 7.876], [0.3, 4.093, 11.871], [3.948, 2.082, 11.658], [5.723, 0.973, 8.163], [9.314, 8.733, 9.943], [2.539, 9.95, 10.432], [6.803, 7.678, 8.236], [1.872, 5.429, 5.409], [10.202, 9.527, 8.867], [5.679, 7.827, 7.067], [5.166, 9.777, 15.124], [5.149, 3.364, 6.136], [10.038, 2.383, 5.742], [9.385, 9.998, 7.586], [8.171, 4.303, 7.564], [5.798, 0.552, 6.581], [4.075, 2.021, 10.016], [9.48, 3.697, 8.312], [8.848, 3.365, 5.202], [9.725, 1.618, 11.829], [4.233, 8.568, 6.872], [7.92, 9.576, 10.322], [9.395, 2.956, 9.718], [7.244, 10.468, 6.202], [8.555, 5.945, 5.432], [9.135, 7.288, 6.152], [2.827, 3.195, 12.048], [5.279, 2.318, 8.945], [8.223, 7.359, 7.51], [0.26, 7.228, 6.329], [1.817, 6.752, 6.365], [8.934, 8.699, 5.35], [9.449, 1.423, 10.183], [0.942, 1.022, 22.742], [7.664, 6.365, 17.878], [3.537, 2.772, 21.657], [5.13, 8.107, 19.152], [8.785, 6.272, 21.633], [3.955, 2.78, 19.551], [2.421, 4.521, 21.361], [6.402, 8.099, 17.404], [7.666, 4.523, 21.349], [3.045, 4.241, 15.562], [4.908, 2.776, 23.13], [7.35, 9.766, 23.167], [6.202, 1.02, 22.753], [6.602, 0.836, 17.378], [3.538, 6.274, 21.654], [7.973, 2.524, 17.407], [8.783, 9.772, 21.632], [2.094, 2.77, 23.178], [3.365, 4.61, 17.562], [0.994, 9.717, 19.259], [9.716, 0.599, 14.787], [6.202, 4.522, 22.75], [10.152, 2.772, 23.108], [0.947, 4.519, 22.743], [9.05, 0.672, 17.44], [1.202, 6.404, 19.103], [3.347, 6.76, 15.617], [4.947, 1.028, 21.171], [4.948, 8.022, 21.17], [7.351, 6.272, 23.164], [2.093, 6.272, 23.17], [9.95, 6.149, 14.33], [7.667, 8.021, 21.346], [10.194, 1.025, 21.152], [5.886, 5.318, 17.144], [1.274, 1.4, 17.893], [10.195, 8.026, 21.154], [8.981, 9.699, 19.524], [9.939, 2.898, 16.65], [6.204, 8.019, 22.748], [10.423, 7.906, 18.989], [7.35, 2.773, 23.166], [0.946, 8.023, 22.741], [3.809, 6.401, 19.386], [3.536, 9.775, 21.653], [4.906, 9.775, 23.125], [6.691, 2.684, 15.705], [2.092, 9.772, 23.174], [2.404, 9.976, 17.804], [9.03, 6.292, 19.394], [5.185, 1.168, 19.099], [3.799, 2.427, 15.53], [10.153, 6.273, 23.108], [4.906, 6.274, 23.13], [4.602, 4.707, 14.449], [6.358, 4.661, 15.229], [9.235, 8.5, 13.855], [4.983, 4.586, 18.928], [6.325, 6.336, 19.374], [10.245, 0.84, 19.078], [8.784, 2.773, 21.634], [5.188, 1.137, 15.842], [2.419, 1.024, 21.358], [10.195, 4.52, 21.156], [1.299, 8.198, 17.302], [2.422, 8.026, 21.36], [4.945, 4.527, 21.17], [3.752, 9.826, 19.555], [10.15, 9.778, 23.107], [7.666, 1.021, 21.355], [9.087, 2.584, 19.312], [7.732, 9.666, 17.935], [6.362, 2.989, 18.685], [10.115, 4.483, 15.365], [0.448, 4.223, 18.828], [7.561, 5.005, 13.753], [1.201, 5.355, 16.381], [7.364, 7.082, 11.73], [8.376, 4.768, 16.727], [1.858, -0.122, 15.828], [6.332, 9.801, 19.373], [7.887, 9.799, 11.923], [9.492, 10.28, 13.06], [8.149, 6.866, 13.594], [8.94, 8.013, 17.495], [3.452, 0.702, 12.39], [3.868, 8.339, 17.507], [5.02, 7.925, 15.78], [0.698, 1.492, 15.795], [1.375, 3.212, 14.927], [4.098, 0.72, 17.48], [9.456, 3.174, 13.983], [2.534, 6.563, 17.6], [1.037, 8.047, 14.835]]}, "run_times": ["melt and quench of 2 cells with the learned potential PET-MAD, 64 runs (166 atoms): 2,169 to 5,450 s each on 4 vCPUs (AMD EPYC, Intel Xeon).", "r²SCAN relaxation, 127 runs (166 atoms): 110 to 1,096 s each on 16 vCPUs (AMD EPYC, Intel Xeon).", "HSE06 single point, 4 runs (166 atoms): 696 to 1,161 s each on 16 vCPUs (Intel Xeon)."]}